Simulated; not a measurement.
{"formula": "Cs2HoYSe4", "space_group": "P2/m", "property": "orbital make-up of the electronic states", "method": {"name": "r²SCAN+rVV10, with Löwdin's projections of the states", "program": "our DFT code", "known_error": "In our tests on 61 crystals, our DFT code and VASP agreed within 0.05 eV on a centre and 1 point on a share nine times in ten, but another choice of orbitals often changes a share by 10 to 60% of itself, and typically moves a centre by 0.1 eV, or by 0.3 for an early metal's d and 0.7 for a metal's p."}, "notes": ["Our DFT code projects the states on free atoms' orbitals, made orthogonal by Löwdin's method, and our own script averages over energy, so counts and shares are approximate.", "A shell's centre is the mean energy of the middle 80% of its filled states, over all its element's atoms, and its marks are the means around their 10% and 90% points. Its count includes its share of the bonds, so a formally empty shell has one too.", "Energies are from the valence-band top, and states are counted down to −17 eV. A shell may have gaps between its marks, so its centre is a mean and needn't be a level. Weight in a distant band can pull a mark far out, and the centre too.", "The shares of the highest filled and the lowest empty state are means over any states that are degenerate with them. Those within 0.3 eV can differ, since a flatter band nearby can outweigh that state.", "The rest of the states lies in shells that aren't named, such as most elements' outer s, or in no orbital, as between the atoms. Most metals' empty p shells aren't projected on, so their neighbours' counts and shares take in part of that weight.", "The empty d shell of Cs isn't projected on, so the other atoms' shares take in part of that weight.", "The d shells of Ho and Y are wide enough to take in part of the neighbours' states, so their weight in the filled states can be too high.", "These states are calculated without spin–orbit coupling, which would split Cs 5p and Se 4p.", "The remaining notes are on the crystal's structure and ground state.", "Ho is calculated as trivalent, with its 4f electrons held in the core, so their moment and levels are left out. Its PAW file is pslibrary's, regenerated with an added f projector that was set by agreement with VASP.", "The gap in r²SCAN+rVV10 is usually too narrow, but the 4f levels that are left out, above all Pr's and Tb's, can really lie inside a wide gap, and make the real one narrower still."], "structure": {"cell": {"a": 7.271, "b": 4.201, "c": 8.653, "beta": 106.26}, "sites": [["Cs", "1a", 0, 0, 0], ["Cs", "1e", 0.5, 0.5, 0], ["Ho", "1f", 0, 0.5, 0.5], ["Y", "1g", 0.5, 0, 0.5], ["Se", "2m", 0.227, 0, 0.6861], ["Se", "2n", 0.2695, 0.5, 0.3132]], "relaxed_in": "r²SCAN+rVV10", "starting_structure": "a calculated one from the Alexandria database"}, "values": {"filled_shells": {"Cs 5p": {"electrons_per_atom": 6.0, "centre_eV": -8.32, "lower_mark_eV": -8.8, "upper_mark_eV": -8.1}, "Ho 5d": {"electrons_per_atom": 1.8, "centre_eV": null, "lower_mark_eV": null, "upper_mark_eV": -1.1}, "Y 4d": {"electrons_per_atom": 1.7, "centre_eV": null, "lower_mark_eV": null, "upper_mark_eV": -1.1}, "Se 4p": {"electrons_per_atom": 4.9, "centre_eV": -1.51, "lower_mark_eV": -2.7, "upper_mark_eV": -0.5}}, "shares_within_0.3_eV_of_the_valence_band_top_percent": {"Se 4p": 94, "Y 4d": 1, "Ho 5d": 1, "the rest": 3}, "shares_within_0.3_eV_of_the_conduction_band_bottom_percent": {"Y 4d": 33, "Ho 5d": 30, "Se 4p": 6, "the rest": 31}, "shares_of_the_highest_filled_state_percent": {"Se 4p": 99, "the rest": 1}, "shares_of_the_lowest_empty_state_percent": {"Ho 5d": 35, "Y 4d": 28, "Se 4p": 4, "the rest": 32}}, "ground_state": {"method": "r²SCAN+rVV10", "program": "our DFT code", "energy_above_hull_meV_per_atom": 1, "magnetic_order_without_4f_moments": "none"}, "notes_on_the_results": {"notes": ["Part of Ho 5d lies far down, among the s bands, which pull its lower mark down to −11.2 eV, and can pull its centre too, which comes out at −2.70 eV, so neither is given as a value.", "Part of Y 4d lies far down, among the s bands, which pull its lower mark down to −10.7 eV, and can pull its centre too, which comes out at −2.57 eV, so neither is given as a value.", "The highest energy at which Cs 5p holds most of the states is −7.92 eV, and the next band begins 4.65 eV above that."]}, "run_times": {"this_property": ["Our DFT code, r²SCAN+rVV10 single point with density of states (8 atoms, 72 k-points, 728-point k-mesh for the density of states): 31 s on 16 vCPUs (Intel Xeon)."]}}